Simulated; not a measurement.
{"series": "abstraction by a radical, as the reaction changes (crystal: 4H-SiC; face: (0001); cover of the other sites: H; at a surface Si atom)", "what_changes": "the reaction", "about": "These values are gathered from the members' own records, and the series may have further members that aren't given here. A pair of members is compared in the methods that have both. The methods disagree on it if two put it in opposite orders, each by more than any stated margin, and it's otherwise too close to tell if one is within that margin. Signs are counted likewise. A percentage is null where the mean size is within the margin. Agreement between methods doesn't show that they're right.", "quantities": [{"quantity": "the largest rise on the whole way from the reactants to the products, any desorption included, in eV", "methods_and_checks": ["Plane-wave PAW DFT on slabs in VASP 6.6.1, with no zero-point terms. A learned potential proposed the structures, r²SCAN+rVV10 converged them, and any other method is a single point on those. This sort of step missed our check against measurements. Against 3 measured activation energies for an H atom to take hydrogen from silicon or diamond, with zero-point terms added and the lowest of our mechanisms for each, r²SCAN+rVV10 was off by 0.15 eV on average (131% of their mean size), and too low in each. Most of that error is diamond's, as silicon has almost no barrier. These checks, and any counts of repeated searches, are from calculations in our DFT code, another code. On our DFT code's structures for 81 cases, VASP's barriers and energies differed from that code's by a mean 0.016 eV in r²SCAN+rVV10 (1.4% of their mean size), by 0.009 eV or less in HSE06-D3(BJ) and RPBE (under 1%), and by 0.031 eV in rev-vdW-DF2 (3%). In the 38 quickest of 64 cases that were repeated whole, r²SCAN+rVV10's values differed by a median 0.013 eV (1%). But three of those searches ended with another path or site, and had values up to fourfold, or 1.5 eV, apart. RPBE has no dispersion term, so can put a state that dispersion binds, as it does a large adsorbed molecule, far too high. The methods' agreement is therefore also counted without it. A value “on a cluster” is a hybrid's on the slab, corrected to the named method on a cluster that is cut from it, and so isn't independent of that hybrid's."], "members": [{"member": "Cl(g) + H* → HCl(g)", "note": "No saddle was found.", "r²SCAN+rVV10": 0.27, "CCSD(T) on a cluster": 0.15, "HSE06-D3(BJ)": 0.31, "rev-vdW-DF2": 0.28, "RPBE": 0.01, "ωB97M-V on a cluster": 0.18}, {"member": "NH₂(g) + H* → NH₃(g)", "r²SCAN+rVV10": 0.13, "CCSD(T) on a cluster": 0.16, "HSE06-D3(BJ)": 0.15, "rev-vdW-DF2": 0.14, "RPBE": 0.05, "ωB97M-V on a cluster": 0.14}], "agreement": {"margin": 0.03, "all methods but CCSD(T) on a cluster and RPBE and ωB97M-V on a cluster": {"on_each_member's_sign": {"agree": 2, "disagree": 0}, "on_each_pair's_order": {"agree": 1, "disagree": 0}}, "all methods": {"on_each_member's_sign": {"agree": 1, "disagree": 0, "too_close_to_tell": 1}, "on_each_pair's_order": {"agree": 0, "disagree": 1}}, "HSE06-D3(BJ) against r²SCAN+rVV10": {"on_each_member's_sign": {"agree": 2, "disagree": 0}, "on_each_pair's_order": {"agree": 1, "disagree": 0}, "mean_difference": 0.03, "mean_absolute_difference_as_percent_of_the_mean_size": 15.0, "mean_absolute_difference_in_changes_between_members_as_percent_of_their_mean_size": 14.3}, "rev-vdW-DF2 against r²SCAN+rVV10": {"on_each_member's_sign": {"agree": 2, "disagree": 0}, "on_each_pair's_order": {"agree": 1, "disagree": 0}, "mean_difference": 0.01, "mean_absolute_difference_as_percent_of_the_mean_size": 5.0, "mean_absolute_difference_in_changes_between_members_as_percent_of_their_mean_size": 0.0}, "CCSD(T) on a cluster against r²SCAN+rVV10": {"on_each_member's_sign": {"agree": 2, "disagree": 0}, "on_each_pair's_order": {"agree": 0, "disagree": 0, "too_close_to_tell": 1}, "mean_difference": -0.045, "mean_absolute_difference_as_percent_of_the_mean_size": 37.5, "mean_absolute_difference_in_changes_between_members_as_percent_of_their_mean_size": 107.1}, "RPBE against r²SCAN+rVV10": {"on_each_member's_sign": {"agree": 1, "disagree": 0, "too_close_to_tell": 1}, "on_each_pair's_order": {"agree": 0, "disagree": 1}, "mean_difference": -0.17, "mean_absolute_difference_as_percent_of_the_mean_size": 85.0, "mean_absolute_difference_in_changes_between_members_as_percent_of_their_mean_size": 128.6}, "ωB97M-V on a cluster against r²SCAN+rVV10": {"on_each_member's_sign": {"agree": 2, "disagree": 0}, "on_each_pair's_order": {"agree": 1, "disagree": 0}, "mean_difference": -0.04, "mean_absolute_difference_as_percent_of_the_mean_size": 25.0, "mean_absolute_difference_in_changes_between_members_as_percent_of_their_mean_size": 71.4}}}, {"quantity": "the reaction energy, in eV", "methods_and_checks": ["Plane-wave PAW DFT on slabs in VASP 6.6.1, with no zero-point terms. A learned potential proposed the structures, r²SCAN+rVV10 converged them, and any other method is a single point on those. This sort of step missed our check against measurements. Against 3 measured activation energies for an H atom to take hydrogen from silicon or diamond, with zero-point terms added and the lowest of our mechanisms for each, r²SCAN+rVV10 was off by 0.15 eV on average (131% of their mean size), and too low in each. Most of that error is diamond's, as silicon has almost no barrier. These checks, and any counts of repeated searches, are from calculations in our DFT code, another code. On our DFT code's structures for 81 cases, VASP's barriers and energies differed from that code's by a mean 0.016 eV in r²SCAN+rVV10 (1.4% of their mean size), by 0.009 eV or less in HSE06-D3(BJ) and RPBE (under 1%), and by 0.031 eV in rev-vdW-DF2 (3%). In the 38 quickest of 64 cases that were repeated whole, r²SCAN+rVV10's values differed by a median 0.013 eV (1%). But three of those searches ended with another path or site, and had values up to fourfold, or 1.5 eV, apart. RPBE has no dispersion term, so can put a state that dispersion binds, as it does a large adsorbed molecule, far too high. The methods' agreement is therefore also counted without it. A value “on a cluster” is a hybrid's on the slab, corrected to the named method on a cluster that is cut from it, and so isn't independent of that hybrid's."], "members": [{"member": "Cl(g) + H* → HCl(g)", "r²SCAN+rVV10": -0.66, "CCSD(T) on a cluster": -0.42, "HSE06-D3(BJ)": -0.62, "rev-vdW-DF2": -0.71, "RPBE": -0.79, "ωB97M-V on a cluster": -0.44}, {"member": "NH₂(g) + H* → NH₃(g)", "r²SCAN+rVV10": -0.88, "CCSD(T) on a cluster": -0.77, "HSE06-D3(BJ)": -0.91, "rev-vdW-DF2": -1.02, "RPBE": -1.04, "ωB97M-V on a cluster": -0.77}], "agreement": {"margin": 0.03, "all methods but CCSD(T) on a cluster and RPBE and ωB97M-V on a cluster": {"on_each_member's_sign": {"agree": 2, "disagree": 0}, "on_each_pair's_order": {"agree": 1, "disagree": 0}}, "all methods": {"on_each_member's_sign": {"agree": 2, "disagree": 0}, "on_each_pair's_order": {"agree": 1, "disagree": 0}}, "HSE06-D3(BJ) against r²SCAN+rVV10": {"on_each_member's_sign": {"agree": 2, "disagree": 0}, "on_each_pair's_order": {"agree": 1, "disagree": 0}, "mean_difference": 0.005, "mean_absolute_difference_as_percent_of_the_mean_size": 4.5, "mean_absolute_difference_in_changes_between_members_as_percent_of_their_mean_size": 31.8}, "rev-vdW-DF2 against r²SCAN+rVV10": {"on_each_member's_sign": {"agree": 2, "disagree": 0}, "on_each_pair's_order": {"agree": 1, "disagree": 0}, "mean_difference": -0.095, "mean_absolute_difference_as_percent_of_the_mean_size": 12.3, "mean_absolute_difference_in_changes_between_members_as_percent_of_their_mean_size": 40.9}, "CCSD(T) on a cluster against r²SCAN+rVV10": {"on_each_member's_sign": {"agree": 2, "disagree": 0}, "on_each_pair's_order": {"agree": 1, "disagree": 0}, "mean_difference": 0.175, "mean_absolute_difference_as_percent_of_the_mean_size": 22.7, "mean_absolute_difference_in_changes_between_members_as_percent_of_their_mean_size": 59.1}, "RPBE against r²SCAN+rVV10": {"on_each_member's_sign": {"agree": 2, "disagree": 0}, "on_each_pair's_order": {"agree": 1, "disagree": 0}, "mean_difference": -0.145, "mean_absolute_difference_as_percent_of_the_mean_size": 18.8, "mean_absolute_difference_in_changes_between_members_as_percent_of_their_mean_size": 13.6}, "ωB97M-V on a cluster against r²SCAN+rVV10": {"on_each_member's_sign": {"agree": 2, "disagree": 0}, "on_each_pair's_order": {"agree": 1, "disagree": 0}, "mean_difference": 0.165, "mean_absolute_difference_as_percent_of_the_mean_size": 21.4, "mean_absolute_difference_in_changes_between_members_as_percent_of_their_mean_size": 50.0}}}]}